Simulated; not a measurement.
{"subject": "A step of wet etching: the Si–N bond of Si(NHSiH₃)₂(OH)–NHSiH₃, attacked in water by H₃PO₄, with 3 further water molecules", "context": "The cluster is a free molecule that stands for one site of silicon nitride, with no lattice to hold it. The etchant is met in hot phosphoric acid. Clusters and etchants are crossed systematically, so this needn't be a workable etch, and one step's rate isn't a film's etch rate.", "cluster_smiles": "O[Si:1](N[SiH3])(N[SiH3])[NH:2][SiH3]", "etchant_smiles": "[OH:3]P(O)(O)=O", "numbered_atoms": "1 is the centre, 2 leaves it, and 3 or an atom like it attacks. Protons on N, O, S and halogens are free to move, so the names are of the starting forms.", "total_charge": 0, "method": {"search": "A learned potential (OrbMol-v2), with a correction for the solvent that we fitted to DFT, searched at random for the complexes, intermediates and saddles, with protons passing directly or by way of the other molecules. It kept only paths on which the named etchant breaks the named bond, though a water may bind the centre too, and which leave the cluster's other bonds whole. So an attack by another of the molecules, on another bond or on a capping group may be faster. Most of that search ran on a quicker network that we taught to copy the potential, which then refined the lowest. All structures are closed shells, so no path by way of radicals, or of the solid's own electrons and holes, was searched.", "structures_and_vibrations": "B3LYP-D4 in PySCF, in a C-PCM continuum of water with SMD's radii (but at least 2 Å for metals), then converged the lowest candidates, followed each saddle downhill to both its ends by relaxations in short steps, and gave the vibrations, by differences of its forces. Its basis is def2-SVP on H to F, and def2-TZVP on heavier atoms without the main groups' f functions, with diffuse functions on N, chalcogens and halogens. Every structure, vibration and energy here is from DFT or beyond. ", "energies": "Final energies are single points by PySCF, in the def2-TZVPD basis with density fitting, in SMD's continuum of water at 25 °C, with SMD18's radii for Br and I and at least 2 Å for each metal. Elements past Kr have def2's scalar-relativistic core potentials, and there is no other relativity, no spin–orbit coupling and no counterpoise correction. The second continuum is C-PCM, with 1.2 times the van der Waals radii (1.32 Å for H, and at least 2.4 Å for metals) and no surface tensions. The values in a vacuum are on the same structures. There most ions with two or more negative charges don't bind their last electrons, which only the basis holds in. CCSD(T) is a composite estimate of its basis limit in a vacuum, with ωB97M-V's solvation energy added: Hartree–Fock in quadruple zeta, MP2's correlation extrapolated from triple and quadruple zeta (both by PySCF), and Psi4's DLPNO-CCSD(T) less its local MP2 in triple zeta, with its normal cut-offs, but for a tight one on pairs and looser ones on triples. The bases are jun-cc-pV(n+d)Z for H, B to F and Al to Cl, cc-pwCVnZ for the d block, and aug-cc-pwCVnZ less its highest diffuse shell for the heavier p block, with core potentials from Cu on. The d block's outer cores and the heavier p block's d shells are correlated, and other cores are frozen. On 14 small reactions of ours, the local approximation was 0.014 eV (0.6% of their mean size) from canonical CCSD(T) on average, and at most 0.04 eV (3%), and bound every complex a little too weakly.", "charges_and_bond_orders": "Charges, Wiberg's bond orders (both in intrinsic atomic orbitals) and frontier levels are ωB97M-V's in SMD. Atoms are numbered by their lines in that point's own structure, and angles are in degrees.", "free_energies": "A free energy adds to each method's energy the zero-point and thermal terms of a rigid rotor and harmonic oscillator, with Grimme's free-rotor entropy for soft modes, at 1 mol/L. Each state is the lowest arrangement that was found for it, with no symmetry number or entropy of conformers, so values are for one bond. Changes of conformer and of hydrogen bonds, the moves of protons away from an intermediate's centre or within the reactants' and products' complexes, and a metal's uptake of water are all taken to be fast.", "barriers_and_rates": "The barrier is the largest rise in free energy along the path, from the separate reactants, their complex, or any intermediate that is reached before that rise's top. B3LYP-D4, with estimated thermal terms, judges which minima off the path are so reached. But where such a minimum seemed deep enough to raise the barrier, and its way in lay within about 30 kJ/mol of that top, ωB97M-V at 25 °C settles it for all methods. Every method's barrier is along the path that is lowest by ωB97M-V, which needn't be its own lowest. Rates are Eyring's, with no tunnelling or recrossing. The continuum is that of pure water at 25 °C at every temperature, which is a rough stand-in for a hot or concentrated bath, and its own entropy is counted in the energy. Bringing molecules together costs a gas's entropy here, so a barrier from the separate reactants probably grows too fast with temperature, by roughly 15 kJ/mol in 100 K, and these rates give no reliable activation energy."}, "known_errors": "These calculations missed their check against measurements, in every method. On 31 measured rates of molecules in water, ωB97M-V's barriers are 13 kJ/mol (17%) off on average, which is over a hundredfold in rate. It orders 49 of 53 clearly different pairs of molecules' rates rightly, but its differences are about as far off as the measured ones are large. Against 19 etch rates of Si, Ge and their compounds, each taken as one site's barrier, it's 27 kJ/mol (30%) off, and orders only 16 of 21 clear pairs rightly, so it doesn't predict selectivities. Its 22 activation energies are 30 kJ/mol (51%) too low on average. No molecule tested an oxidation, fluoride's attack on Si, or any bond of Si or Ge but Si–O, and nothing tested HfO₂, ZrO₂, a low-k film or any III–V compound but AlN. For Si–N bonds, ωB97M-V's barriers are 38 kJ/mol (40%) too low on average against six etch rates of silicon nitride, and they wrongly make it faster than silica in dilute HF. In our own tests, three new searches in place of the one, with an earlier and less thorough way of following them up, moved 102 barriers by 4 kJ/mol (6%) on average, 13 of them by over 10, and by at most 26. Converging and vibrating the structures again in a triple-zeta basis on every atom moved 21 smaller cases' barriers by 1.2 kJ/mol (1.4%) on average, and by at most 4. The forces leave out the grid's response. Adding it, on a finer grid, moved 34 structures' free energies by 0.3 kJ/mol on average (0.4% of a typical barrier), and by at most 3.", "separate_reactants": {"about": "The zero of every level is the cluster alone at 1 mol/L, and the etchant together with its waters at 1 mol/L, each in the continuum.", "cluster": {"centre": "Si2", "centre's_charge": 1.81, "centre's_neighbours": [{"atoms": "Si2–N7", "group": "NH(Si), which leaves", "length_ang": 1.717, "bond_order": 0.75, "charge": -1.2, "hydrogen_bonds_accepted": 0}, {"atoms": "Si2–O1", "group": "OH", "length_ang": 1.654, "bond_order": 0.74, "charge": -0.91, "hydrogen_bonds_accepted": 0, "angle_from_the_leaving_atom": 113}, {"atoms": "Si2–N3", "group": "NH(Si)", "length_ang": 1.715, "bond_order": 0.76, "charge": -1.2, "hydrogen_bonds_accepted": 0, "angle_from_the_leaving_atom": 108}, {"atoms": "Si2–N5", "group": "NH(Si)", "length_ang": 1.712, "bond_order": 0.77, "charge": -1.2, "hydrogen_bonds_accepted": 0, "angle_from_the_leaving_atom": 109}], "highest_filled_eV": -9.811, "lowest_empty_eV": 0.802}, "etchant_with_its_waters": {"molecules": "H₃PO₄ + 3 H₂O", "highest_filled_eV": -11.023, "imaginary_modes_counted_as_real_per_cm": ["14i"]}}, "mechanism": "associative: the centre takes a new group, and the bond breaks afterwards", "lowest_path_found": [{"point": "the reactants' complex", "molecules": "Si₄H₁₄N₃O⁺ + H₂PO₄⁻ + 3 H₂O", "free_energy_at_25_C_kJ_per_mol": {"ωB97M-V": 27.0, "PBE0-D3(BJ)": 16.2, "r²SCAN-D4": 16.6, "LC-ωPBE-D3(BJ)": 23.4, "ωB97M-V in C-PCM": 27.6}, "energy_without_thermal_terms_by_ωB97M-V_kJ_per_mol": -47.1, "centre": "Si2", "centre's_charge": 1.81, "centre's_neighbours": [{"atoms": "Si2–N7", "group": "NH₂(Si), which leaves", "length_ang": 1.829, "bond_order": 0.56, "charge": -0.98, "hydrogen_bonds_accepted": 0}, {"atoms": "Si2–O1", "group": "OH", "length_ang": 1.624, "bond_order": 0.8, "charge": -0.9, "hydrogen_bonds_accepted": 1, "angle_from_the_leaving_atom": 106}, {"atoms": "Si2–N3", "group": "NH(Si)", "length_ang": 1.698, "bond_order": 0.81, "charge": -1.19, "hydrogen_bonds_accepted": 0, "angle_from_the_leaving_atom": 104}, {"atoms": "Si2–N5", "group": "NH(Si)", "length_ang": 1.692, "bond_order": 0.83, "charge": -1.19, "hydrogen_bonds_accepted": 0, "angle_from_the_leaving_atom": 110}]}, {"point": "saddle 1", "what": "Between the two ends of its descents, Si2–O9 forms.", "unstable_mode_per_cm": "16i", "that_mode_mostly_changes": ["Si2–O9"], "free_energy_at_25_C_kJ_per_mol": {"ωB97M-V": 43.0, "PBE0-D3(BJ)": 41.4, "r²SCAN-D4": 41.1, "LC-ωPBE-D3(BJ)": 42.0, "ωB97M-V in C-PCM": 47.1}, "energy_without_thermal_terms_by_ωB97M-V_kJ_per_mol": -38.7, "centre": "Si2", "centre's_charge": 1.79, "centre's_neighbours": [{"atoms": "Si2–N7", "group": "NH(Si), which leaves", "length_ang": 1.696, "bond_order": 0.82, "charge": -1.18, "hydrogen_bonds_accepted": 0}, {"atoms": "Si2–O1", "group": "OH", "length_ang": 1.657, "bond_order": 0.73, "charge": -0.9, "hydrogen_bonds_accepted": 0, "angle_from_the_leaving_atom": 100}, {"atoms": "Si2–N3", "group": "NH₂(Si)", "length_ang": 1.835, "bond_order": 0.55, "charge": -0.97, "hydrogen_bonds_accepted": 0, "angle_from_the_leaving_atom": 111}, {"atoms": "Si2–N5", "group": "NH(Si)", "length_ang": 1.702, "bond_order": 0.81, "charge": -1.18, "hydrogen_bonds_accepted": 0, "angle_from_the_leaving_atom": 125}, {"atoms": "Si2–O9", "group": "O(P)", "length_ang": 2.602, "bond_order": 0.1, "charge": -1.04, "hydrogen_bonds_accepted": 0, "angle_from_the_leaving_atom": 77}]}, {"point": "intermediate 1", "what": "an adduct", "molecules": "Si₄H₁₆PN₃O₅ + 3 H₂O", "free_energy_at_25_C_kJ_per_mol": {"ωB97M-V": 6.8, "PBE0-D3(BJ)": 8.1, "r²SCAN-D4": 3.6, "LC-ωPBE-D3(BJ)": 5.0, "ωB97M-V in C-PCM": 10.5}, "energy_without_thermal_terms_by_ωB97M-V_kJ_per_mol": -78.4, "note": "It's the same molecule as intermediate 2, but for its conformer and any protons away from the centre, with a like group named as the one that leaves. So no saddle need be crossed between them.", "centre": "Si2", "centre's_charge": 1.74, "centre's_neighbours": [{"atoms": "Si2–N7", "group": "NH(Si), which leaves", "length_ang": 1.751, "bond_order": 0.72, "charge": -1.17, "hydrogen_bonds_accepted": 1}, {"atoms": "Si2–O1", "group": "OH", "length_ang": 1.665, "bond_order": 0.73, "charge": -0.9, "hydrogen_bonds_accepted": 0, "angle_from_the_leaving_atom": 118}, {"atoms": "Si2–N3", "group": "NH₂(Si)", "length_ang": 2.035, "bond_order": 0.4, "charge": -0.93, "hydrogen_bonds_accepted": 0, "angle_from_the_leaving_atom": 91}, {"atoms": "Si2–N5", "group": "NH(Si)", "length_ang": 1.728, "bond_order": 0.76, "charge": -1.18, "hydrogen_bonds_accepted": 0, "angle_from_the_leaving_atom": 120}, {"atoms": "Si2–O13", "group": "O(P)", "length_ang": 1.817, "bond_order": 0.47, "charge": -0.96, "hydrogen_bonds_accepted": 0, "angle_from_the_leaving_atom": 91}]}, {"point": "intermediate 2", "what": "an adduct", "molecules": "Si₄H₁₆PN₃O₅ + 3 H₂O", "free_energy_at_25_C_kJ_per_mol": {"ωB97M-V": 3.6, "PBE0-D3(BJ)": 4.5, "r²SCAN-D4": 1.9, "LC-ωPBE-D3(BJ)": 0.3, "ωB97M-V in C-PCM": 7.1}, "energy_without_thermal_terms_by_ωB97M-V_kJ_per_mol": -79.0, "note": "It's the same molecule as intermediate 1, but for its conformer and any protons away from the centre, with a like group named as the one that leaves. So no saddle need be crossed between them.", "centre": "Si2", "centre's_charge": 1.75, "centre's_neighbours": [{"atoms": "Si2–N7", "group": "NH₂(Si), which leaves", "length_ang": 2.04, "bond_order": 0.4, "charge": -0.93, "hydrogen_bonds_accepted": 0}, {"atoms": "Si2–O1", "group": "OH", "length_ang": 1.684, "bond_order": 0.67, "charge": -0.87, "hydrogen_bonds_accepted": 1, "angle_from_the_leaving_atom": 83}, {"atoms": "Si2–N3", "group": "NH(Si)", "length_ang": 1.73, "bond_order": 0.77, "charge": -1.18, "hydrogen_bonds_accepted": 0, "angle_from_the_leaving_atom": 90}, {"atoms": "Si2–N5", "group": "NH(Si)", "length_ang": 1.728, "bond_order": 0.77, "charge": -1.18, "hydrogen_bonds_accepted": 0, "angle_from_the_leaving_atom": 91}, {"atoms": "Si2–O13", "group": "O(P)", "length_ang": 1.808, "bond_order": 0.48, "charge": -0.97, "hydrogen_bonds_accepted": 0, "angle_from_the_leaving_atom": 177}]}, {"point": "saddle 2", "what": "Between the two ends of its descents, Si2–N7 breaks.", "unstable_mode_per_cm": "75i", "that_mode_mostly_changes": ["Si2–N7"], "free_energy_at_25_C_kJ_per_mol": {"ωB97M-V": 9.9, "PBE0-D3(BJ)": 9.1, "r²SCAN-D4": 5.4, "LC-ωPBE-D3(BJ)": 10.0, "ωB97M-V in C-PCM": 11.4}, "energy_without_thermal_terms_by_ωB97M-V_kJ_per_mol": -62.5, "centre": "Si2", "centre's_charge": 1.8, "centre's_neighbours": [{"atoms": "Si2–N7", "group": "NH₂(Si), which leaves", "length_ang": 2.61, "bond_order": 0.15, "charge": -0.99, "hydrogen_bonds_accepted": 0}, {"atoms": "Si2–O1", "group": "OH", "length_ang": 1.645, "bond_order": 0.77, "charge": -0.9, "hydrogen_bonds_accepted": 0, "angle_from_the_leaving_atom": 76}, {"atoms": "Si2–N3", "group": "NH(Si)", "length_ang": 1.731, "bond_order": 0.74, "charge": -1.17, "hydrogen_bonds_accepted": 1, "angle_from_the_leaving_atom": 84}, {"atoms": "Si2–N5", "group": "NH(Si)", "length_ang": 1.707, "bond_order": 0.8, "charge": -1.17, "hydrogen_bonds_accepted": 0, "angle_from_the_leaving_atom": 82}, {"atoms": "Si2–O13", "group": "O(P)", "length_ang": 1.717, "bond_order": 0.58, "charge": -0.96, "hydrogen_bonds_accepted": 0, "angle_from_the_leaving_atom": 175}]}, {"point": "the products' complex", "molecules": "Si₃H₁₀PN₂O₅⁻ + SiH₆N⁺ + 3 H₂O", "free_energy_at_25_C_kJ_per_mol": {"ωB97M-V": -32.2, "PBE0-D3(BJ)": -36.6, "r²SCAN-D4": -38.9, "LC-ωPBE-D3(BJ)": -33.2, "ωB97M-V in C-PCM": -30.4}, "energy_without_thermal_terms_by_ωB97M-V_kJ_per_mol": -104.3, "centre": "Si2", "centre's_charge": 1.84, "centre's_neighbours": [{"atoms": "Si2–N7", "group": "NH₃(Si), which leaves", "length_ang": 4.443, "bond_order": 0, "charge": -0.8, "hydrogen_bonds_accepted": 0}, {"atoms": "Si2–O1", "group": "OH", "length_ang": 1.633, "bond_order": 0.79, "charge": -0.92, "hydrogen_bonds_accepted": 0}, {"atoms": "Si2–N3", "group": "NH(Si)", "length_ang": 1.698, "bond_order": 0.8, "charge": -1.2, "hydrogen_bonds_accepted": 0}, {"atoms": "Si2–N5", "group": "NH(Si)", "length_ang": 1.706, "bond_order": 0.78, "charge": -1.2, "hydrogen_bonds_accepted": 0}, {"atoms": "Si2–O13", "group": "O(P)", "length_ang": 1.667, "bond_order": 0.64, "charge": -0.98, "hydrogen_bonds_accepted": 0}]}], "barrier": {"at_25_C_kJ_per_mol": {"ωB97M-V": 43.0, "PBE0-D3(BJ)": 41.4, "r²SCAN-D4": 41.1, "LC-ωPBE-D3(BJ)": 42.0, "ωB97M-V in C-PCM": 47.1}, "range_over_the_methods_kJ_per_mol": 6.0, "that_range_as_percent_of_ωB97M-V's_barrier": 14, "by_ωB97M-V_it_runs": "from the separate reactants to saddle 1", "its_parts_by_ωB97M-V_kJ_per_mol": {"energy_in_a_vacuum": -124.2, "the_continuum": 85.5, "zero_point_energy": 17.8, "thermal_enthalpy": -4.7, "minus_T_times_entropy": 68.7}, "the_same_rise_by_the_structures'_B3LYP-D4_kJ_per_mol": 43.9}, "rates": [{"celsius": 25, "barrier_by_ωB97M-V_kJ_per_mol": 43.0, "log10_of_the_rate_per_second_with_1_mol_per_L_of_etchant": {"ωB97M-V": 5.3, "PBE0-D3(BJ)": 5.5, "r²SCAN-D4": 5.6, "LC-ωPBE-D3(BJ)": 5.4, "ωB97M-V in C-PCM": 4.5}, "log10_of_the_dilute_rate_constant_from_the_separate_reactants_by_ωB97M-V_L_per_mol_s": 5.3}, {"celsius": 80, "barrier_by_ωB97M-V_kJ_per_mol": 55.5, "log10_of_the_rate_per_second_with_1_mol_per_L_of_etchant": {"ωB97M-V": 4.7, "PBE0-D3(BJ)": 4.9, "r²SCAN-D4": 4.9, "LC-ωPBE-D3(BJ)": 4.8, "ωB97M-V in C-PCM": 4.1}}, {"celsius": 160, "barrier_by_ωB97M-V_kJ_per_mol": 73.5, "log10_of_the_rate_per_second_with_1_mol_per_L_of_etchant": {"ωB97M-V": 4.1, "PBE0-D3(BJ)": 4.3, "r²SCAN-D4": 4.3, "LC-ωPBE-D3(BJ)": 4.2, "ωB97M-V in C-PCM": 3.6}}], "another_path": {"mechanism": "associative: the centre takes a new group, and the bond breaks afterwards", "points": ["the reactants' complex", {"point": "saddle 3", "what": "Between the two ends of its descents, Si2–O13 forms.", "unstable_mode_per_cm": "47i", "that_mode_mostly_changes": ["Si2–O13"], "free_energy_at_25_C_kJ_per_mol": {"ωB97M-V": 50.3, "PBE0-D3(BJ)": 50.7, "r²SCAN-D4": 46.7, "LC-ωPBE-D3(BJ)": 49.8, "ωB97M-V in C-PCM": 54.0}, "energy_without_thermal_terms_by_ωB97M-V_kJ_per_mol": -27.1, "centre": "Si2", "centre's_charge": 1.78, "centre's_neighbours": [{"atoms": "Si2–N7", "group": "NH₂(Si), which leaves", "length_ang": 1.864, "bond_order": 0.54, "charge": -0.95, "hydrogen_bonds_accepted": 0}, {"atoms": "Si2–O1", "group": "OH", "length_ang": 1.631, "bond_order": 0.78, "charge": -0.89, "hydrogen_bonds_accepted": 1, "angle_from_the_leaving_atom": 95}, {"atoms": "Si2–N3", "group": "NH(Si)", "length_ang": 1.698, "bond_order": 0.83, "charge": -1.18, "hydrogen_bonds_accepted": 0, "angle_from_the_leaving_atom": 101}, {"atoms": "Si2–N5", "group": "NH(Si)", "length_ang": 1.696, "bond_order": 0.81, "charge": -1.19, "hydrogen_bonds_accepted": 0, "angle_from_the_leaving_atom": 104}, {"atoms": "Si2–O13", "group": "O(P)", "length_ang": 2.766, "bond_order": 0.08, "charge": -1.05, "hydrogen_bonds_accepted": 0, "angle_from_the_leaving_atom": 175}]}, "intermediate 2", "saddle 2", "the products' complex"], "barrier_at_25_C_kJ_per_mol": {"ωB97M-V": 50.3, "PBE0-D3(BJ)": 50.7, "r²SCAN-D4": 46.7, "LC-ωPBE-D3(BJ)": 49.8, "ωB97M-V in C-PCM": 54.0}}, "net_reaction": {"about": "That bond's reaction with the neutral reagent, between separate molecules in the continuum with no explicit water, each at 1 mol/L but for water, which is pure. Against eight measured equilibria, ωB97M-V's net reactions are 28 kJ/mol (109%) too favourable for the four in which HF replaces a borate's OH, and 6 (47%) off on average for the rest.", "smiles": "O=P(O)(O)O + O[Si](N[SiH3])(N[SiH3])N[SiH3] >> N[SiH3] + O=P(O)(O)O[Si](O)(N[SiH3])N[SiH3]", "free_energy_at_25_C_kJ_per_mol": {"ωB97M-V": -39.9, "PBE0-D3(BJ)": -37.2, "r²SCAN-D4": -40.9, "LC-ωPBE-D3(BJ)": -38.7, "CCSD(T)": -39.6, "ωB97M-V in C-PCM": -39.7}, "energy_without_thermal_terms_by_ωB97M-V_kJ_per_mol": -42.2}, "other_saddles_or_held_points": {"about": "These are the structures' own B3LYP-D4 energies, with no thermal terms, above the reactants' complex. None is on the paths above.", "list": [{"between": ["the products' complex", "an adduct"], "is_a_saddle": true, "energy_kJ_per_mol": 1.7, "changing_bonds_ang": ["Si–N 2.61"]}, {"between": ["intermediate 1", "an adduct"], "is_a_saddle": true, "energy_kJ_per_mol": 6.9, "changing_bonds_ang": ["N–H 1.33", "O–H 1.20"]}, {"between": ["intermediate 2", "an adduct"], "is_a_saddle": true, "energy_kJ_per_mol": 11.1, "changing_bonds_ang": ["N–H 1.34", "O–H 1.53", "O–H 1.03", "O–H 1.19"]}]}, "starts_in_the_search": 9915, "doubts": ["Some of these results are doubtful; see the notes after them."], "series": ["Si(OH)–NHSiH₃, with NHSiH₃ or OSiH₃ on the centre, in which what changes is the number of OSiH₃ groups on the centre", "Si(OH)–NHSiH₃, with OH or NHSiH₃ on the centre, in which what changes is the number of NHSiH₃ groups on the centre", "Si(NHSiH₃)₂(OH)–NHSiH₃ with each etchant"], "structures_ang": {"the separate cluster": ["O -1.642 1.956 1.097", "Si -0.668 0.777 0.466", "N 0.678 0.468 1.483", "Si 1.317 -1.089 1.892", "N -0.124 1.355 -1.051", "Si 1.510 1.366 -1.620", "N -1.495 -0.709 0.227", "Si -1.572 -1.609 -1.249", "H -2.091 1.777 1.937", "H 1.152 1.270 1.901", "H 2.598 -0.873 2.610", "H 1.571 -1.911 0.683", "H 0.411 -1.870 2.775", "H -0.816 1.770 -1.677", "H 2.138 0.027 -1.495", "H 1.485 1.760 -3.050", "H 2.373 2.328 -0.883", "H -2.014 -1.101 1.014", "H -2.256 -2.893 -0.956", "H -2.333 -0.905 -2.315", "H -0.219 -1.894 -1.790"], "the reactants' complex": ["O 0.441 0.684 1.582", "Si 1.339 0.051 0.386", "N 2.270 -1.330 0.719", "Si 3.995 -1.440 0.930", "N 2.286 1.306 -0.239", "Si 2.235 3.002 0.157", "N 0.144 -0.521 -0.875", "Si 0.787 -1.575 -2.210", "O -3.377 0.117 1.514", "P -2.464 -1.180 1.647", "O -2.075 -1.698 0.283", "O -3.485 -2.254 2.253", "O -1.325 -0.921 2.600", "O -1.614 1.470 -1.857", "O -3.266 -0.667 -1.942", "O -1.903 2.171 0.781", "H -0.213 0.076 2.059", "H 1.757 -2.185 0.946", "H 4.469 -0.673 2.110", "H 4.323 -2.873 1.114", "H 4.694 -0.911 -0.266", "H 2.940 1.062 -0.985", "H 3.250 3.673 -0.687", "H 2.549 3.231 1.588", "H 0.899 3.585 -0.117", "H -0.342 0.310 -1.291", "H -0.193 -1.489 -3.311", "H 2.099 -1.027 -2.602", "H 0.887 -2.941 -1.667", "H -2.852 0.939 1.239", "H -0.657 -1.032 -0.401", "H -3.757 -2.075 3.169", "H -1.557 1.993 -2.670", "H -2.308 0.775 -2.008", "H -2.912 -1.077 -1.113", "H -4.203 -0.496 -1.760", "H -1.037 1.864 1.118", "H -1.826 2.057 -0.195"], "saddle 1": ["O 0.783 -2.007 -2.059", "Si 0.320 -0.546 -1.430", "N 1.479 -0.375 -0.019", "Si 3.160 0.199 -0.384", "N 0.699 0.631 -2.600", "Si 0.494 2.352 -2.762", "N -1.243 -0.925 -0.890", "Si -2.047 -2.459 -0.876", "O -0.530 1.702 -0.432", "P -0.498 2.172 0.991", "O 0.387 1.346 1.900", "O -1.958 2.305 1.604", "O -0.012 3.699 0.960", "O -3.032 -0.009 2.244", "O 1.182 -2.703 1.568", "O -0.546 -0.995 2.888", "H 1.637 -2.098 -2.504", "H 1.503 -1.306 0.467", "H 3.974 -0.121 0.805", "H 3.628 -0.537 -1.574", "H 3.082 1.651 -0.616", "H 1.056 0.207 -3.459", "H 1.273 3.170 -1.809", "H -0.908 2.823 -2.836", "H 1.083 2.622 -4.109", "H -1.764 -0.142 -0.501", "H -2.334 -2.973 -2.240", "H -3.333 -2.257 -0.161", "H -1.260 -3.498 -0.164", "H 0.108 4.101 1.837", "H 1.083 0.262 0.719", "H -2.400 1.422 1.819", "H -3.429 -0.489 1.501", "H -2.213 -0.512 2.478", "H 0.519 -2.195 2.096", "H 0.664 -3.370 1.092", "H -0.166 -0.121 2.603", "H -0.442 -1.023 3.852"], "intermediate 1": ["O -0.063 1.502 0.722", "Si -0.267 0.682 -0.713", "N -0.695 2.529 -1.453", "Si -1.789 3.538 -0.428", "N -1.820 0.113 -1.214", "Si -2.564 -1.392 -0.803", "N 1.103 0.539 -1.794", "Si 1.446 -0.911 -2.702", "O 0.140 -2.932 1.561", "P 0.752 -1.522 1.269", "O 2.235 -1.906 0.910", "O 0.648 -0.562 2.418", "O 0.077 -0.955 -0.004", "O 2.744 1.273 2.570", "O -1.966 -3.023 3.074", "O 3.394 0.276 0.070", "H 0.121 0.935 1.500", "H -1.055 2.443 -2.411", "H -2.778 2.667 0.230", "H -0.953 4.279 0.534", "H -2.480 4.485 -1.334", "H -2.390 0.704 -1.815", "H -2.727 -1.576 0.661", "H -1.871 -2.591 -1.336", "H -3.925 -1.358 -1.404", "H 1.327 1.372 -2.339", "H 0.214 -1.636 -3.101", "H 2.166 -0.488 -3.930", "H 2.309 -1.857 -1.960", "H 2.772 -1.112 0.565", "H 0.193 3.035 -1.557", "H -2.711 -2.617 2.599", "H 2.028 0.602 2.652", "H 3.407 1.019 3.229", "H -2.249 -3.937 3.245", "H 3.234 0.785 0.901", "H 2.684 0.553 -0.554", "H -0.692 -2.955 2.142"], "intermediate 2": ["O 1.452 -0.972 0.431", "Si 0.655 0.512 0.407", "N 0.443 1.349 -1.092", "Si -1.057 1.705 -1.878", "N 0.223 1.250 1.909", "Si -1.268 1.108 2.769", "N 2.546 1.261 0.561", "Si 3.638 0.379 1.697", "O -1.910 -1.935 -1.367", "P -1.569 -1.661 0.144", "O -0.666 -2.687 0.743", "O -2.972 -1.652 0.843", "O -0.989 -0.226 0.257", "O 0.014 -2.091 -3.088", "O -4.463 0.390 0.203", "O 2.462 -1.591 -2.022", "H 0.872 -1.746 0.612", "H 1.216 1.916 -1.434", "H -1.640 0.564 -2.621", "H -0.767 2.780 -2.864", "H -2.099 2.212 -0.947", "H 0.880 1.900 2.336", "H -2.446 1.623 2.026", "H -1.571 -0.285 3.183", "H -1.120 1.927 4.002", "H 2.509 2.264 0.779", "H 4.272 -0.726 0.959", "H 2.862 -0.080 2.863", "H 4.670 1.347 2.139", "H 3.032 -2.372 -1.963", "H -1.122 -1.995 -2.012", "H -3.572 -0.877 0.587", "H -4.760 0.340 -0.720", "H 0.034 -2.975 -3.486", "H -3.876 1.164 0.232", "H 2.970 1.222 -0.375", "H 2.190 -1.395 -1.092", "H 0.927 -1.948 -2.719"], "saddle 2": ["O 1.552 -1.152 0.959", "Si 0.591 0.102 0.500", "N 0.833 0.586 -1.144", "Si -0.134 1.820 -1.908", "N 0.100 1.299 1.614", "Si -1.447 1.402 2.391", "N 2.926 1.204 0.881", "Si 3.235 2.844 0.356", "O -1.955 -2.213 -1.285", "P -1.481 -2.110 0.208", "O -0.455 -3.123 0.596", "O -2.775 -2.252 1.062", "O -0.948 -0.654 0.405", "O 0.114 -1.773 -2.762", "O -4.620 -0.483 0.706", "O 1.291 -3.871 -1.434", "H 1.076 -2.009 0.973", "H 1.810 0.588 -1.445", "H -1.557 1.538 -1.610", "H 0.103 1.766 -3.370", "H 0.180 3.192 -1.433", "H 0.755 2.035 1.863", "H -2.561 1.641 1.437", "H -1.777 0.185 3.172", "H -1.377 2.560 3.318", "H 3.503 0.499 0.416", "H 2.215 3.714 0.989", "H 3.097 2.875 -1.118", "H 4.584 3.352 0.722", "H 0.711 -3.686 -0.660", "H -1.195 -2.044 -1.955", "H -3.505 -1.558 0.902", "H -4.997 -0.531 -0.187", "H 0.665 -2.512 -2.401", "H -4.216 0.400 0.758", "H 3.030 1.048 1.887", "H 2.192 -3.708 -1.116", "H 0.437 -0.972 -2.288"], "the products' complex": ["O 1.403 1.230 -0.725", "Si 0.278 1.556 0.412", "N -0.857 2.615 -0.276", "Si -1.844 3.751 0.575", "N 0.850 2.171 1.898", "Si 0.706 1.422 3.455", "N 0.801 -1.814 -2.435", "Si 0.614 -3.612 -2.651", "O -1.438 -0.906 -1.154", "P -1.412 -0.958 0.351", "O -2.851 -0.410 0.811", "O -1.096 -2.267 1.006", "O -0.383 0.111 0.917", "O 1.540 -2.474 1.657", "O 2.641 -1.158 -0.420", "O -1.708 1.208 -2.873", "H 1.942 0.410 -0.601", "H -1.134 2.407 -1.243", "H -2.491 3.148 1.769", "H -1.065 4.926 1.047", "H -2.898 4.223 -0.357", "H 1.373 3.046 1.871", "H -0.711 1.189 3.827", "H 1.406 0.112 3.524", "H 1.321 2.341 4.444", "H 0.973 -1.309 -3.314", "H 0.412 -4.146 -1.292", "H -0.561 -3.804 -3.520", "H 1.862 -4.095 -3.272", "H -0.068 -1.400 -1.992", "H -2.990 -0.422 1.773", "H 1.651 -1.941 2.460", "H 0.570 -2.424 1.453", "H -2.652 1.358 -3.027", "H 2.300 -1.649 0.378", "H 1.587 -1.580 -1.780", "H 3.599 -1.299 -0.447", "H -1.673 0.443 -2.251"], "saddle 3": ["O 0.689 -0.799 0.619", "Si 0.129 0.733 0.642", "N -0.329 1.485 -0.810", "Si -1.892 1.827 -1.486", "N -0.781 1.128 2.018", "Si -1.756 0.126 3.043", "N 1.790 1.522 0.943", "Si 2.866 0.701 2.167", "O -2.369 -2.282 -1.849", "P -2.167 -2.049 -0.289", "O -0.918 -2.757 0.194", "O -3.485 -2.838 0.201", "O -2.231 -0.601 0.094", "O -0.323 -1.501 -3.310", "O 1.973 -1.213 -1.804", "O 3.079 1.316 -1.563", "H 0.069 -1.598 0.509", "H 0.445 1.769 -1.413", "H -2.415 0.790 -2.406", "H -1.715 3.061 -2.303", "H -2.882 2.115 -0.427", "H -0.854 2.130 2.206", "H -3.211 0.220 2.768", "H -1.315 -1.279 2.928", "H -1.557 0.578 4.447", "H 1.657 2.510 1.197", "H 3.552 -0.390 1.455", "H 2.018 0.223 3.272", "H 3.819 1.732 2.624", "H 2.813 0.387 -1.758", "H -0.496 -0.623 -3.685", "H -3.660 -2.726 1.150", "H 0.509 -1.398 -2.786", "H -1.583 -1.975 -2.402", "H 2.559 -1.985 -1.832", "H 2.315 1.548 0.028", "H 1.612 -1.183 -0.887", "H 4.045 1.297 -1.495"]}, "notes_on_the_results": {"doubts": ["For saddle 1: the surface is so flat that the vibrations don't confirm it as a saddle."]}, "run_times": ["search by a learned potential (OrbMol-v2) plus a model of solvation (38 atoms): 1,281 s on 32 vCPUs (AMD EPYC).", "convergence of saddles, with the descents to their ends, by B3LYP-D4 in C-PCM water, in PySCF, 6 runs (38 atoms): 1,154 to 1,898 s each on 16 vCPUs (AMD EPYC, Intel Xeon).", "relaxation of the lowest candidates by B3LYP-D4 in C-PCM water, in PySCF, 6 runs (38 atoms): 755 to 1,230 s each on 16 vCPUs (AMD EPYC, Intel Xeon).", "vibrations by B3LYP-D4 in C-PCM water, in PySCF, 16 runs (38 atoms): 839 to 1,435 s each on 32 vCPUs (AMD EPYC, Intel Xeon).", "def2-TZVPD single points in PySCF, in four functionals in SMD water, and in ωB97M-V also in C-PCM and a vacuum, 11 runs (38 atoms): 1,410 to 2,599 s each on 8 vCPUs (AMD EPYC, Intel Xeon).", "search by a learned potential (OrbMol-v2) plus a model of solvation, 5 runs (17 to 22 atoms): 100 to 529 s each on 16 vCPUs (AMD EPYC, Intel Xeon).", "relaxation of the lowest candidates by B3LYP-D4 in C-PCM water, in PySCF, 3 runs (21 to 22 atoms): 268 to 350 s each on 8 vCPUs (AMD EPYC, Intel Xeon).", "vibrations by B3LYP-D4 in C-PCM water, in PySCF, 5 runs (17 to 22 atoms): 212 to 675 s each on 16 vCPUs (AMD EPYC, Intel Xeon).", "relaxation of the lowest candidates by B3LYP-D4 in C-PCM water, in PySCF, 4 runs (7 to 17 atoms): 19 to 276 s each on 4 vCPUs (AMD EPYC, Intel Xeon).", "def2-TZVPD single points in PySCF, in four functionals in SMD water, and in ωB97M-V also in C-PCM and a vacuum, 7 runs (7 to 22 atoms): 45 to 660 s each on 4 vCPUs (AMD EPYC, Intel Xeon).", "search by a learned potential (OrbMol-v2) plus a model of solvation, 2 runs (7 to 8 atoms): 22 to 161 s each on 4 vCPUs (AMD EPYC).", "vibrations by B3LYP-D4 in C-PCM water, in PySCF, 2 runs (7 to 8 atoms): 32 to 79 s each on 4 vCPUs (AMD EPYC)."]}